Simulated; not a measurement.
{"formula": "Fe2Ti3Nb(PO4)6", "space_group": "P1", "property": "magnetic ground state among collinear orders", "method": {"name": "r²SCAN+U (U = 2.5 eV on Fe and 1.4 eV on Ti)", "program": "dft", "known_error": "On oxides and halides with a U in our tests, it told rightly whether a magnet has a net moment or is an antiferromagnet in 158 of 184, missed measured ordered moments by 0.3 μB on average, and gave an order to 10 of 11 that really have none. Its competing phases and elements may have used any of our builds. Put on one zero, their energies agreed within 0.13 meV per atom in nine of ten, but about one magnetic run in fifty ended in another state."}, "notes": ["The moments are spins alone, and a site's is that within a sphere whose radius is about 0.4 of its atom's shortest bond. That holds only a third to three quarters of a 4d or 5d ion's spin.", "A label such as Fe2 counts that element's sites, in the structure's order.", "With a U, an order of the d orbitals can distort a crystal far more than it really does."], "caution": "Some of these results are doubtful; see the notes after them.", "structure": {"cell": {"a": 8.492, "b": 8.541, "c": 8.563, "alpha": 61.2, "beta": 61.34, "gamma": 61.36}, "sites": [["Fe", "1a", 0, 0, 0], ["Fe", "1a", 0.4993, 0.4986, 0.4956], ["Ti", "1a", 0.1428, 0.1442, 0.1428], ["Ti", "1a", 0.6448, 0.6446, 0.6452], ["Ti", "1a", 0.8611, 0.8579, 0.8581], ["Nb", "1a", 0.3588, 0.3579, 0.3567], ["P", "1a", 0.0407, 0.4583, 0.7557], ["P", "1a", 0.2543, 0.9486, 0.5434], ["P", "1a", 0.456, 0.7578, 0.036], ["P", "1a", 0.5481, 0.2522, 0.9506], ["P", "1a", 0.7574, 0.0387, 0.4582], ["P", "1a", 0.9481, 0.5441, 0.2534], ["O", "1a", 0.0088, 0.6122, 0.817], ["O", "1a", 0.0505, 0.2661, 0.9108], ["O", "1a", 0.0979, 0.9395, 0.7356], ["O", "1a", 0.1073, 0.4983, 0.3234], ["O", "1a", 0.1933, 0.986, 0.3862], ["O", "1a", 0.2351, 0.4391, 0.5934], ["O", "1a", 0.2617, 0.9127, 0.0467], ["O", "1a", 0.3247, 0.1072, 0.4976], ["O", "1a", 0.3903, 0.1904, 0.9883], ["O", "1a", 0.416, 0.7561, 0.5624], ["O", "1a", 0.437, 0.5963, 0.2294], ["O", "1a", 0.5028, 0.3214, 0.1088], ["O", "1a", 0.5056, 0.6856, 0.8793], ["O", "1a", 0.5671, 0.4133, 0.7594], ["O", "1a", 0.5952, 0.2331, 0.4389], ["O", "1a", 0.6107, 0.8207, 0.0025], ["O", "1a", 0.6847, 0.8808, 0.5089], ["O", "1a", 0.7417, 0.0945, 0.9429], ["O", "1a", 0.7555, 0.5628, 0.415], ["O", "1a", 0.8197, 0.0063, 0.6119], ["O", "1a", 0.8822, 0.5092, 0.6833], ["O", "1a", 0.9112, 0.0506, 0.2652], ["O", "1a", 0.9409, 0.7356, 0.0958], ["O", "1a", 0.9852, 0.3869, 0.193]], "relaxed_in": "r²SCAN+U (U = 2.5 eV on Fe and 1.4 eV on Ti)", "starting_structure": "a calculated one from the Alexandria database"}, "values": {"magnetic_order": "antiferromagnetic", "kind_of_order_is_decided_in_this_method": false, "net_moment_μB_per_formula_unit": 0.0, "site_moments_μB": {"Fe2": [3.44, -3.44], "Fe1": [3.51, -3.51], "Ti2": [0.05, -0.05], "Ti3": [0.65, -0.65], "Ti1": [0.69, -0.69], "Nb": [0.36, -0.36]}, "list_of_orders": [{"order": "the ground state's order (spins opposed in all of the Fe1–Ti3 pairs at 2.93 Å, all of the Fe2–Ti1 pairs at 5.04 Å and none of the Fe2–Ti3 pairs at 5.05 Å)", "energy_meV_per_magnetic_atom": -6.2}, {"order": "spins opposed in all of the Fe1–Ti3 pairs at 2.93 Å, 1/3 of the Fe2–Ti1 pairs at 5.04 Å and half of the Fe2–Ti3 pairs at 5.05 Å", "energy_meV_per_magnetic_atom": -5.9}, {"order": "spins opposed in all of the Fe1–Ti3 pairs at 2.93 Å, 1/3 of the Fe2–Ti1 pairs at 5.04 Å and all of the Fe2–Ti3 pairs at 5.05 Å", "energy_meV_per_magnetic_atom": -5.8}, {"order": "parallel spins on Fe2, Fe1, Ti3 and Ti1 with Nb opposed", "energy_meV_per_magnetic_atom": 0}]}, "ground_state": {"method": "r²SCAN+U", "program": "dft", "energy_above_hull_meV_per_atom": 31}, "notes_on_the_results": {"notes": ["By their coarse meshes of k-points, the list's energies can be several meV off.", "The crystal's structure is within 0.1 Å of space group R3.", "The crystal's relaxation began in space group R3 with 36 atoms in the primitive cell, and didn't keep that symmetry.", "The magnetic order is undecided, since the lowest states are too close to rank with confidence. One of them has a net moment of 1.0 μB per formula unit, and the values are for another. Spins are opposed in all of the Fe1–Ti3 pairs at 2.92 Å and in all of the Fe1–Ti1 pairs at 2.96 Å.", "This is the lowest state found from 34 collinear starts. The list's distances and energies, per magnetic atom, are from rougher runs with fewer k-points, on the structure relaxed from parallel spins. With the two compared states relaxed and with the full k-points, this state lies 8.4 meV per magnetic atom below the state whose large Fe and Ti spins are parallel. The list leaves out further states, from −5.3 up. The atoms that count as magnetic here are all of the Fe and 2/3 of the Ti.", "The electrons with a U may settle in several states, and this is the lowest that a search found in this cell. The orbitals with a U have less symmetry than the starting structure, and the atoms were free to follow.", "The crystal has moments on Nb, which has no U, and in our tests on such compounds the gap in r²SCAN+U was typically a third of HSE06's."]}}